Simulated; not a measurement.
{"formula": "CuAuBr4", "space_group": "C2/c", "property": "effective masses", "method": {"name": "r²SCAN+rVV10 without spin–orbit coupling or phonons, as the bare bands' conductivity masses, averaged over each edge's carriers at 300 K", "program": "The DFT code and BoltzTraP2 26.3.1", "known_error": "Our tests don't cover masses that fail their checks, or that are from a gap under 0.1 eV."}, "notes": ["The remaining notes are on the crystal's structure and ground state.", "r²SCAN binds monovalent Cu in halides too weakly against divalent Cu and the metal, by 0.3 to 0.5 eV for each Cu atom in our tests against measurement. So it makes the real CuCl, CuBr and CuI unstable, and halides with less Cu too stable.", "r²SCAN+rVV10 puts Cu's and Ag's filled d levels too high, so such a compound's gap is typically 1 to 2 eV too narrow, and can close."], "caution": "Some of these results are doubtful; see the notes after them.", "values": {"electron_mass_mₑ": null, "hole_mass_mₑ": null}, "structure": {"cell": {"a": 12.936, "b": 4.172, "c": 12.971, "beta": 109.7}, "sites": [["Cu", "4e", 0, 0.4366, 0.25], ["Au", "4a", 0, 0, 0], ["Br", "8f", 0.1171, 0.3377, 0.6546], ["Br", "8f", 0.125, 0.1194, 0.3967]], "relaxed_in": "r²SCAN+rVV10", "starting_structure": "a calculated one, made by putting other elements into a structure from the Materials Project or the Crystallography Open Database and relaxing it with the learned potential PET-OMat"}, "ground_state": {"method": "r²SCAN+rVV10", "program": "dft", "energy_above_hull_meV_per_atom": 28, "magnetic_order": "none"}, "notes_on_the_results": {"notes": ["Carrier masses, by BoltzTraP2 on the DFT code's bands in r²SCAN+rVV10 without spin–orbit coupling, whose gap is 0.09 eV. They are averaged over the carriers in all of a band edge's valleys at 300 K, with one relaxation time. Below, k is in the reciprocal axes of the conventional cell. The figures in these notes are only a guide, and aren't given as values.", "Electrons, whose edge lies at the zone-boundary point k = (1, 0, 0): 0.49 mₑ at 18° from a, 1.03 at 18° from the normal to the ab plane and 1.70 along b, with a harmonic mean of 0.83. Within the layers the mass runs from 0.73 mₑ along c to 1.70 along b, with a harmonic mean of 1.02. Their density-of-states mass, with all bands and valleys, is 0.96 mₑ. At the edge's own wavevector, the next band lies 0.72 eV higher. Among the states within 0.1 eV of the edge, that vertical distance falls to about 0.47 eV.", "Holes, whose edge lies at a point near k = (0.04, 0.24, −0.03): 5.52 mₑ at 9° from [101], 6.66 along b and 13.0 at 10° from [10−1], with a harmonic mean of 7.35. Within the layers the mass runs from 6.66 mₑ along b to 7.79 along c, with a harmonic mean of 7.18. Their density-of-states mass, with all bands and valleys, is 11.9 mₑ. At the edge's own wavevector, the next band lies 0.15 eV lower. Among the states within 0.1 eV of the edge, that vertical distance falls to zero.", "With a gap under 0.1 eV the masses are unsure, since a slight error in the levels could close it, or change a light mass greatly.", "A check of the slopes at some points suggests that the interpolation makes the holes about 9% too heavy.", "The remaining notes are on the crystal's structure and ground state.", "Another structure of this formula, one from Alexandria in space group C2/c too but with its atoms arranged differently, lies 13 meV per atom below the crystal."]}, "run_times": {"this_property": ["r²SCAN+rVV10 single point with band energies, 7 runs (12 atoms, 144 k-points): from 7 s (bands at 53 k-points) to 25 s (bands at 262 k-points) on 16 vCPUs, summing to 1.7 min.", "BoltzTraP2, band interpolation and Boltzmann transport (12 atoms, 7 bands, 609 irreducible k-points): 25 s on 4 vCPUs (Intel Xeon).", "Together these used 29 vCPU-minutes."]}}